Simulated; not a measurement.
{"formula": "CaYAgSe3", "space_group": "P2_1/m", "property": "spin–orbit splittings at the band edges", "method": {"name": "r²SCAN with spin–orbit coupling", "program": "dft", "known_error": "In our tests on 11 semiconductors with no atom heavier than tellurium, r²SCAN's split-off energies were typically 5% under the measured ones (in Carrier and Wei, arXiv:cond-mat/0403409), while its gaps are usually too narrow, and its spin splittings have had only one test against measurement (Sakano et al., arXiv:1205.3005)."}, "notes": ["The bands, and so the gap, were made self-consistent with spin–orbit coupling, with no atom moved.", "The crystal has an inversion, which with time reversal keeps every level twofold, so no band's spins are split.", "Coordinates of k are in the reciprocal axes of the conventional cell.", "The remaining notes are on the crystal's structure and ground state.", "r²SCAN+rVV10 puts Cu's and Ag's filled d levels too high, so such a compound's gap is typically 0.6 to 1.1 eV too narrow, and can close."], "structure": {"cell": {"a": 8.115, "b": 4.059, "c": 9.175, "beta": 103.33}, "sites": [["Ag", "2e", 0.0929, 0.25, 0.0829], ["Ca", "2e", 0.1997, 0.25, 0.7479], ["Y", "2e", 0.6772, 0.25, 0.6696], ["Se", "2e", 0.0844, 0.25, 0.3666], ["Se", "2e", 0.5744, 0.25, 0.3464], ["Se", "2e", 0.7276, 0.25, 0.9904]], "relaxed_in": "r²SCAN+rVV10", "starting_structure": "a calculated one from the Alexandria database"}, "values": {"r²SCAN_gap_without_the_coupling_eV": 1.1, "r²SCAN_gap_with_the_coupling_eV": 1.07, "valence_top_at": "Γ", "conduction_bottom_at": "zone-boundary point k = (0, 0, 0.5)", "valence_spin_splitting_meV": 0, "valence_spin_splitting_coefficient_α_eV_Å": 0, "conduction_spin_splitting_meV": 0, "conduction_spin_splitting_coefficient_α_eV_Å": 0}, "ground_state": {"method": "r²SCAN+rVV10", "program": "dft", "energy_above_hull_meV_per_atom": 36, "magnetic_order": "none"}, "notes_on_the_results": {"notes": ["Without the coupling, neither edge is a threefold level that lies clear of the other bands, so no split-off energy is given."]}, "run_times": {"this_property": ["r²SCAN single point, 2 runs (12 atoms): 13 s (36 k-points) and 27 s (144 k-points) on 4 vCPUs (AMD EPYC).", "r²SCAN single point with band energies (12 atoms, 36 k-points, bands at 93 k-points): 13 s on 16 vCPUs (AMD EPYC).", "r²SCAN single point with band energies (12 atoms, 36 k-points, bands at 22 k-points): 15 s on 4 vCPUs (AMD EPYC).", "r²SCAN+SOC single point with band energies (12 atoms, 36 k-points, with a search for the band edges over many further k-points): 22 s on 16 vCPUs (AMD EPYC).", "Together these used 13 vCPU-minutes."]}}